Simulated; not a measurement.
{"formula": "SrAlSi2", "space_group": "Pnma", "property": "electric field gradients and quadrupole couplings", "method": {"name": "r²SCAN", "program": "dft", "known_error": "In our tests on 74 crystals, 83 quadrupole couplings of various elements lay typically 10% from the measured ones, and within 25% four times in five, though small ones can be far off."}, "notes": ["The gradients are for atoms at rest. Vzz is the tensor's principal value of largest size. A coupling is the size of eQVzz/h, for the isotope's tabulated quadrupole moment Q (Stone, IAEA, INDC(NDS)-0833, 2021). A site's number counts its element's sites in the structure's order."], "caution": "Some of these results are doubtful; see the notes after them.", "values": {"sites": {"Sr1": {"Vzz_1e21_V_per_m2": -1.93, "asymmetry": 0.55, "isotope": "87Sr", "quadrupole_coupling_size_MHz": 14.2, "highest_NQR_line_MHz": 2.31}, "Sr2": {"Vzz_1e21_V_per_m2": -0.72, "asymmetry": 0.7, "isotope": "87Sr", "quadrupole_coupling_size_MHz": 5.33, "highest_NQR_line_MHz": 0.853}, "Al1": {"Vzz_1e21_V_per_m2": 0.85, "asymmetry": 0.36, "Vzz_axis": "at 79° to its shortest bond (to Si)", "isotope": "27Al", "quadrupole_coupling_size_MHz": 3.02, "highest_NQR_line_MHz": 0.885}, "Al2": {"Vzz_1e21_V_per_m2": 0.64, "asymmetry": 0.15, "Vzz_axis": "at 58° to its shortest bond (to Si)", "isotope": "27Al", "quadrupole_coupling_size_MHz": 2.26, "highest_NQR_line_MHz": 0.675}, "Si1": {"Vzz_1e21_V_per_m2": -3.0, "asymmetry": 0.12}, "Si2": {"Vzz_1e21_V_per_m2": 1.17, "asymmetry": 0.87}, "Si3": {"Vzz_1e21_V_per_m2": 1.29, "asymmetry": 0.58}, "Si4": {"Vzz_1e21_V_per_m2": 1.61, "asymmetry": 0.23}}}, "structure": {"cell": {"a": 14.635, "b": 4.111, "c": 11.643}, "sites": [["Sr", "4c", 0.0717, 0.25, 0.2497], ["Sr", "4c", 0.2915, 0.25, 0.4654], ["Al", "4c", 0.0518, 0.25, 0.5652], ["Al", "4c", 0.3296, 0.25, 0.1749], ["Si", "4c", 0.0391, 0.25, 0.9736], ["Si", "4c", 0.0959, 0.25, 0.78], ["Si", "4c", 0.2578, 0.25, 0.74], ["Si", "4c", 0.3815, 0.25, 0.9719]], "relaxed_in": "r²SCAN", "starting_structure": "a calculated one from the Alexandria database"}, "ground_state": {"method": "r²SCAN", "program": "dft", "energy_above_hull_meV_per_atom": 89, "magnetic_order": "none"}, "notes_on_the_results": {"notes": ["By Löwdin's projections, Al1's p orbital along the axis of Vzz holds 0.61 electrons, and the two across it 0.66 each on average; Al2's p orbital along the axis of Vzz holds 0.69 electrons, and the two across it 0.66 each on average. These counts move charge from anions to cations, so they compare only between sites with like neighbours, and to about 0.03 electron. In our tests an imbalance of under 0.2 electron followed the gradient poorly.", "At Sr1, Sr2, Si1, Si2, Si3 and Si4, a coarser mesh of k-points may change the gradient by up to a quarter, or by 0.04 × 10²¹ V/m² where it is small.", "Where the asymmetry is near 1, Vzz's sign and axis say little.", "The remaining notes are on the crystal's structure and ground state.", "Another structure of this formula, one from Alexandria in space group P-3m1, lies 76 meV per atom below the crystal."]}, "run_times": {"this_property": ["r²SCAN single point with electric field gradients, 2 runs (32 atoms): 19 s (84 k-points) and 34 s (162 k-points) on 16 vCPUs (Intel Xeon).", "r²SCAN single point (32 atoms, 144 k-points): 39 s on 16 vCPUs (Intel Xeon).", "Together these used 25 vCPU-minutes."]}}